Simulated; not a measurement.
{"formula": "LaIn2PuTe4", "space_group": "P2/m", "property": "relaxed structure and formation energy", "method": {"name": "r²SCAN+rVV10", "program": "dft", "known_error": "On compounds of Pa to Cm in our tests, with or without rVV10, it missed over 50 measured formation enthalpies by 0.07 to 0.08 eV per atom and 147 volumes by 2.2% on average."}, "notes": ["A learned potential took the relaxation's first steps, and DFT finished it. No distortion of lower symmetry was looked for, except any that an order of spins or orbitals brings, so the crystal may be unstable against one.", "The values with spin–orbit coupling rest on a further run, with no atom moved and the spins started along c. All the others leave it out. With Pa to Cm we haven't tested the coupling's effect on the formation energy against measurement, and it can differ much between functionals and between programs.", "The hull is built from a list of measured and predicted phases of these elements, in the same method. Most of those were relaxed by a learned potential and then loosely by DFT, which in a few left the potential's cell as it was.", "In our tests the cohesive energies of Th to Cm missed by up to 1 eV per atom.", "The density takes Pu's mass number as 244.", "A label such as In1 counts that element's sites, in the structure's order.", "Our list of phases has no other structure of this formula, so none was compared.", "A partly filled 5f shell has several states in r²SCAN, and a calculation can end in one that is up to 0.1 eV per atom above the lowest, with another gap and another ranking of the magnetic orders. In our tests, r²SCAN's volumes for metals with moments on plutonium ran from 6% too small to 10% too large.", "The moments on plutonium are the spins alone, without the orbital moment, which opposes the spin and is usually as large or larger. The real moments on plutonium, and their order, may be quite different, and in many such metals they vanish. With five 5f electrons plutonium's real moment is about 1 μB at most, and with six it is zero, so a larger spin here doesn't mean a larger real moment.", "Plutonium has no stable isotope, so this crystal is radioactive.", "Its gap is called direct or indirect in the zone of the magnetic cell, which is twice as large as the crystal's primitive cell and folds its bands.", "Its two gaps alone don't show whether spin–orbit coupling has inverted the bands.", "r²SCAN+rVV10 can choose the wrong magnetic order, or give one to a crystal that really has none."], "caution": "Some of these results are doubtful; see the notes after them.", "structure": {"cell": {"a": 7.866, "b": 4.521, "c": 8.405, "beta": 108.11}, "sites": [["La", "1a", 0, 0, 0], ["In", "1f", 0, 0.5, 0.5], ["In", "1g", 0.5, 0, 0.5], ["Pu", "1e", 0.5, 0.5, 0], ["Te", "2m", 0.2631, 0, 0.7733], ["Te", "2n", 0.249, 0.5, 0.2301]], "relaxed_in": "r²SCAN+rVV10", "before_relaxation": {"source": "a calculated one from the Alexandria database", "space_group": "P2/m", "cell": {"a": 7.878, "b": 4.546, "c": 8.489, "beta": 108.04}, "sites": [["La", "1a", 0, 0, 0], ["In", "1f", 0, 0.5, 0.5], ["In", "1g", 0.5, 0, 0.5], ["Pu", "1e", 0.5, 0.5, 0], ["Te", "2m", 0.2676, 0, 0.778], ["Te", "2n", 0.2487, 0.5, 0.2277]]}}, "values": {"formation_energy_eV_per_atom": -1.08, "energy_above_hull_meV_per_atom": 91, "cohesive_energy_eV_per_atom": 3.99, "band_gap_eV": 0.07, "gap_is_direct": false, "least_direct_gap_eV": 0.43, "density_g_per_cm3": 6.56, "volume_Å3_per_atom": 35.51, "magnetic_order": "antiferromagnetic", "kind_of_order_is_decided_in_this_method": true, "net_moment_μB_per_formula_unit": 0.0, "formation_energy_with_spin_orbit_eV_per_atom": -1.061, "band_gap_with_spin_orbit_eV": 0.12, "dimensions_of_bonding": 3, "is_polar": false, "nearest_neighbours_Å": {"Pu–Te": 3.16, "La–Te": 3.21, "In–Te": 3.37}, "neighbours": {"La": "6 Te (4 at 3.21 and 2 at 3.22 Å) [LaTe₆ octahedron]", "In1": "6 Te (4 at 3.42 and 2 at 3.43 Å) [InTe₆ octahedron, angles 83 to 97°]", "In2": "6 Te (4 at 3.37 and 2 at 3.38 Å) [InTe₆ octahedron, angles 83 to 97°]", "Pu": "6 Te at 3.16 Å [PuTe₆ octahedron]", "Te1": "2 Pu at 3.16 Å, 1 La at 3.22 Å and 3 In (1 at 3.38 and 2 at 3.42 Å)", "Te2": "1 Pu at 3.16 Å, 2 La at 3.21 Å and 3 In (2 at 3.37 and 1 at 3.43 Å)"}, "lowest_mixture_of_other_formulas": [{"formula": "LaInTe2", "space_group": "Amm2", "share_of_atoms": 0.5, "formation_energy_eV_per_atom": -1.328, "structure_is_from": "Alexandria"}, {"formula": "Pu3Te4", "space_group": "I-43d", "share_of_atoms": 0.292, "formation_energy_eV_per_atom": -1.486, "structure_is_by_analogy": true}, {"formula": "In4Te3", "space_group": "Pnnm", "share_of_atoms": 0.194, "formation_energy_eV_per_atom": -0.377, "structure_is_from": "the Materials Project"}, {"formula": "In", "share_of_atoms": 0.014}], "energy_above_that_mixture_meV_per_atom": 91}, "notes_on_the_results": {"notes": ["Through its 6 Te, La shares edges with 2 La, 6 In and 4 Pu, and corners with 6 In. Through its 6 Te, In1 shares edges with 4 La, 6 In and 2 Pu, and corners with 6 Pu. Through its 6 Te, In2 shares edges with 2 La, 6 In and 4 Pu, and corners with 6 La. Through its 6 Te, Pu shares edges with 4 La, 6 In and 2 Pu, and corners with 6 In.", "The formation energy is relative to double hcp La, fcc In, distorted δ-Pu (not its usual form, antiferromagnetic in r²SCAN+rVV10, unlike the real metal) and trigonal Te.", "In r²SCAN+rVV10, a gap as narrow as this crystal's is often half the real one, or less."]}, "run_times": {"relaxation_and_ground_state": ["The learned potential PET-OMat, first guess at the structure, which DFT may not use (8 atoms): 8 s on 4 vCPUs (Intel Xeon).", "r²SCAN+rVV10 single point (8 atoms, 32 k-points, spin-polarised): 4.7 min on 4 vCPUs (Intel Xeon).", "r²SCAN+rVV10 single point, 12 runs (spin-polarised, light settings): from 42 s to 2.6 min (both of those: 8 atoms, 140 k-points) on 16 vCPUs (Intel Xeon), summing to 16 min.", "r²SCAN+rVV10 relaxation, 6 runs (spin-polarised): from 2.4 min (8 atoms, 140 k-points, 4 steps) to 7.8 min (16 atoms, 70 k-points, 7 steps) on 16 vCPUs (Intel Xeon), summing to 27 min.", "r²SCAN+rVV10 single point with band energies, 4 runs (16 atoms, spin-polarised): from 3.2 min (56 k-points, bands at 14 k-points) to 8.9 min (160 k-points, bands at 36 k-points) on 16 vCPUs (Intel Xeon), summing to 26 min.", "r²SCAN+rVV10+SOC single point with band energies, 2 runs (16 atoms, 56 k-points): 17 min (bands at 14 k-points) and 69 min (with a search for the band edges over many further k-points) on 16 vCPUs (Intel Xeon).", "Together these used 42 vCPU-hours."]}}